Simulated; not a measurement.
{"material": "Im-3m Cr(100) on R-3m CuAlO₂(01-12)", "family": "metals on semiconductors and insulators", "design": {"substrate": "CuAlO2", "film": "Cr", "fit": 1}, "method": "One abrupt interface between two stoichiometric slabs in vacuum, at 0 K, with the film strained to the substrate. Indices are on the axes of each space group's standard setting. Each crystal was relaxed beforehand in r²SCAN+rVV10 in VASP. The learned potential PET-MAD ranked its faces and endings, and with D3 chose the arrangement, and but for magnetic metals and some other magnets set the film's thinning and inner displacements and each slab's far face, which DFT holds as they are. r²SCAN+rVV10 in our DFT code (PAW, 480 eV, dipole correction) relaxed up to 6 Å on each side of the interface, and the same atoms of each slab alone, for up to three pairs of endings. The values are those of the pair with the highest work of separation less the cost of its two cuts, which is the potential's less what the bare slabs gain in DFT. Band edges are those of the unstrained bulk crystals in HSE06, plus any spin–orbit shift from r²SCAN in VASP, lined up by the atoms' potentials in each slab's middle, and followed to the interface along any field there.", "check_against_measurements": {"summary": "The barriers were compared with published measurements on 249 pairs, whatever face was measured and with a pair's two barriers related by its measured gap, and were 0.45 eV off for electrons and 0.53 for holes (root mean square), with the largest misses on wide gaps. Their differences between two substrates under one metal beat predicting none, though for electrons only narrowly without the gaps of over 5 eV, but those between two metals on one substrate didn't: they were 0.44 eV off against 0.38, though 70% of those measured at 0.2 eV or more had the right sign. The works were compared with those of 62 pairs, mostly from liquid drops on ceramics or glass and then raised by 28% (the median by which the solid metals' calculated surface energies exceed their liquids' measured surface tensions), and were 0.76 J/m² too high on average, most of all on nitrides, SiC and diamond, and their differences were worse than predicting none (1.04 against 0.54 J/m²). The dipole is unchecked. Where two metals' barriers were calculated to differ by 0.65 eV or more, the measured difference was typically a third of that, so a ranking of metals is the calculation's, and may not hold in real contacts. The 25 electron barriers that were calculated at 0.6 eV or less, with 1.5 eV or more for holes, were 0.5 eV too low on average. About a fifth of the library was added after this comparison: most of its magnets, ordered alloys and semimetals, every crystal of over 24 atoms, and those with Pr, Nd or a noble gas. Eleven electron barriers with those metals, seven of them Cr's, were then 0.77 eV off, or 0.43 without Cr on BN, which was 2.2 eV too low. Three more were stopped unfinished.", "properties": {"electron barrier": {"bar": "missed, with an error in a change of substrate of 0.63 eV, against a bar of 0.40 and 1.31 for predicting no change", "least_change_taken_as_resolved": "0.65 eV"}, "hole barrier": {"bar": "missed, with an error in a change of substrate of 0.80 eV, against a bar of 0.40 and 1.71 for predicting no change", "least_change_taken_as_resolved": "0.8 eV"}}, "failed": {"a barrier's change between two metals on one substrate": "an error of 0.44 eV, against a bar of 0.40 and 0.38 for predicting no change", "work of separation": "an error in a change of 1.04 J/m², against a bar of 0.45 and 0.54 for predicting no change"}}, "known_limit": "Against measurements of liquid metals on crystals with a gap, this method's works of separation did worse than predicting no change. They are those of ideal, clean faces, and can be many times the measured ones, above all on diamond, SiC and nitrides. Our DFT code often warns that a k-mesh, which is shifted off Γ, lacks the crystal's symmetry. For 107 bulk crystals with that warning, the HSE06 gaps were within 0.1 eV of VASP's. Its effect on the slabs is untested.", "warnings": ["r²SCAN makes chromium's moments several times too large, and its real order is a spin-density wave, so these values needn't be real chromium's.", "Chromium's calculated lattice constant is 2.3% over the measured one, so the strains aren't real chromium's.", "Nothing tests how far the two crystals would react in time, or whether this interface could be grown. Other faces, endings or oxygen contents can give very different values."], "caution": "Some of these results are doubtful; see the notes after them.", "substrate": {"formula": "CuAlO2", "space_group": "R-3m", "lattice_lengths_A": [2.834, 2.834, 16.945], "face": "(01-12)", "cells_in_the_ending": 1, "outer_planes_before_relaxing": "O, CuAl at 0.5 Å, O at 1.0 Å, O at 2.4 Å", "on_the_relaxed_bare_face": "each element's outermost atom lies at a depth of 0.0 Å for O, 0.5 Å for Cu and 0.6 Å for Al", "hse06_gap_eV": 3.5, "r2scan_rvv10_gap_without_spin_orbit_coupling_eV": 2.24, "spin_orbit_coupling_included": true, "bare_ionisation_energy_eV": 5.93, "bare_electron_affinity_eV": 2.43}, "film": {"formula": "Cr", "space_group": "Im-3m", "lattice_lengths_A": [2.951, 2.951, 2.951], "face": "(100)", "cells_in_the_ending": 1, "outer_planes_before_relaxing": "Cr, Cr at 1.5 Å, Cr at 3.0 Å", "space_group_note": "The group is that without the spins. The cell was relaxed in a magnetic order of lower symmetry.", "note": "The lattice lengths are the unstrained crystal's, and the bare levels the strained film's.", "bare_work_function_eV": 3.81}, "fit": "2 cells of Cr(100) on 1 of CuAlO₂(01-12), with [010] along [2-1-10], in 16.7 Å² and 48 atoms; the film is strained by −0.4% and −4.0% in the plane and +2.4% along its normal", "values": {"electron_barrier_eV": 0.99, "hole_barrier_eV": 2.5, "work_of_separation_J_per_m2": 1.74, "shortest_distance_across_A": 1.98, "interface_dipole_eV": 0.38}, "standard_errors": {}, "definitions": {"electron_barrier_eV": "The substrate's conduction edge less the Fermi level.", "hole_barrier_eV": "The Fermi level less the substrate's valence edge.", "work_of_separation_J_per_m2": "The energy to part the interface into two relaxed slabs, with the film still strained.", "shortest_distance_across_A": "The shortest distance between an atom of the substrate and one of the film.", "interface_dipole_eV": "How far joining raises the film's levels against the substrate's, from where a common vacuum level puts them."}, "search": ["the learned potential PET-MAD, with D3's dispersion, relaxed 32 placings, and has a work of separation of 2.59 J/m² for this one", "CuAlO₂ ends, before relaxing and in one cell of its face, in O, CuAl at 0.5 Å, O at 1.0 Å, O at 2.4 Å", "Cr ends, before relaxing and in one cell of its face, in Cr, Cr at 1.5 Å, Cr at 3.0 Å", "the potential has no spin, and was given V in place of Cr", "in the search, magnetic Cr kept its bulk's structure throughout"], "other_endings": [], "bonding": "shortest distance across 1.98 Å (Cr–O, the film's atom first); contacts within 1.17 times their covalent radii and 0.7 Å of both atoms' shortest: Cr–O 12.0 per nm² at 1.98–2.39 Å, Cr–Cu 30.0 per nm² at 2.50–2.80 Å, Cr–Al 12.0 per nm² at 2.95–2.96 Å", "magnetism": ["bulk Cr is antiferromagnetic, with 2.7 µB on Cr, which came lowest from 3 collinear starts in VASP's r²SCAN before it was relaxed, by 293 meV for each magnetic atom; longer and non-collinear orders weren't tried, and the real crystal's may differ", "in our DFT code's spheres, which differ from VASP's, its magnetic atoms nearest the interface have 2.3 to 2.7 µB on Cr, against 3.2 µB on Cr at the bare face; inside the slab they have 2.4 µB on Cr", "Cr's cells are counted as magnetic ones, and its slab's moments needn't cancel", "with spins started as in the bulk, the joined cell has −0.4 µB, and its parts 0.0"], "moments_of_the_structures_atoms_bohr_magnetons": [-0.0, 0.0, -0.0, -0.0, 0.0, -0.0, -0.0, -0.0, 0.0, -0.0, 0.0, -0.0, 0.0, 0.0, 0.0, 0.0, -0.0, -0.0, 0.0, 0.0, 0.0, 0.0, 0.0, 0.0, 0.0, -0.0, 0.0, -0.0, 0.02, 0.15, -0.0, 0.03, -3.24, 2.59, -2.39, 2.37, -2.27, 2.32, -2.27, 2.73, -3.24, 2.59, -2.39, 2.37, -2.3, 2.33, -2.16, 2.28], "structure": {"cell_A": [[2.834, 0.0, 0.0], [0.0, 5.881, 0.0], [0.0, 0.0, 43.2]], "symbols": "O Cu Al O O Cu Al O O Cu Al O O Cu Al O O Cu Al O O Cu Al O O Cu Al O O Cu Al O Cr Cr Cr Cr Cr Cr Cr Cr Cr Cr Cr Cr Cr Cr Cr Cr", "substrate_atoms": 32, "positions_from_the_learned_potential_A": [[1.42, 2.82, 6.81], [1.42, 1.03, 7.3], [2.83, 3.79, 7.38], [1.42, 5.09, 7.72], [2.83, 3.54, 9.21], [0.0, 1.75, 9.68], [1.42, 4.71, 9.65], [2.83, 5.85, 10.16], [1.42, 4.25, 11.51], [1.42, 2.47, 12.02], [0.0, 5.41, 12.02], [1.42, 0.68, 12.53], [0.0, 4.94, 13.86], [0.0, 3.15, 14.37], [1.42, 0.21, 14.37], [0.0, 1.36, 14.89], [1.42, 5.62, 16.21], [1.42, 3.83, 16.73], [0.0, 0.89, 16.73], [1.42, 2.04, 17.25], [0.0, 0.42, 18.57], [0.0, 4.51, 19.09], [1.42, 1.57, 19.09], [0.0, 2.72, 19.6], [1.42, 1.13, 20.99], [1.42, 5.21, 21.31], [0.0, 2.29, 21.45], [1.42, 3.45, 21.87], [0.0, 2.03, 23.41], [1.43, 0.45, 24.37], [1.42, 3.3, 23.72], [0.0, 4.52, 23.93], [1.43, 0.41, 36.39], [0.01, 1.88, 34.88], [1.43, 0.41, 33.37], [0.01, 1.88, 31.86], [1.43, 0.41, 30.35], [0.01, 1.88, 28.84], [1.43, 0.41, 27.33], [0.01, 1.88, 25.82], [1.43, 3.35, 36.39], [0.01, 4.82, 34.88], [1.43, 3.35, 33.37], [0.01, 4.82, 31.86], [1.43, 3.35, 30.35], [0.01, 4.82, 28.84], [1.43, 3.35, 27.33], [0.01, 4.82, 25.82]], "relaxed_positions_A": [[1.42, 2.82, 6.81], [1.42, 1.03, 7.3], [2.83, 3.79, 7.38], [1.42, 5.09, 7.72], [2.83, 3.54, 9.21], [0.0, 1.75, 9.68], [1.42, 4.71, 9.65], [2.83, 5.85, 10.16], [1.42, 4.25, 11.51], [1.42, 2.47, 12.02], [0.0, 5.41, 12.02], [1.42, 0.68, 12.53], [0.0, 4.94, 13.86], [0.0, 3.15, 14.37], [1.42, 0.21, 14.37], [0.0, 1.36, 14.89], [1.42, 5.62, 16.21], [1.42, 3.83, 16.73], [0.0, 0.89, 16.73], [1.42, 2.04, 17.25], [0.0, 0.42, 18.57], [0.0, 4.51, 19.09], [1.42, 1.57, 19.09], [0.0, 2.72, 19.59], [1.42, 1.13, 20.98], [1.42, 5.21, 21.3], [0.0, 2.29, 21.46], [1.42, 3.45, 21.84], [-0.0, 2.06, 23.45], [1.43, 0.41, 24.44], [1.42, 3.35, 23.68], [0.0, 4.53, 23.93], [1.42, 0.4, 36.26], [0.01, 1.87, 34.75], [1.42, 0.4, 33.23], [0.01, 1.87, 31.72], [1.42, 0.4, 30.24], [0.01, 1.87, 28.77], [1.42, 0.4, 27.24], [0.01, 1.92, 25.84], [1.42, 3.34, 36.26], [0.01, 4.81, 34.75], [1.42, 3.34, 33.23], [0.01, 4.81, 31.72], [1.42, 3.34, 30.25], [0.01, 4.82, 28.78], [1.42, 3.34, 27.28], [0.01, 4.75, 25.89]], "largest_force_eV_per_A": 0.049}, "notes_on_the_results": {"warnings": ["The joined cell has rearranged, moving an atom of Cu in CuAlO₂ by 1.6 Å, and another search could end elsewhere."]}, "run_times": ["structure search with the learned potential PET-MAD and D3 (48 atoms): 76 s on 16 vCPUs (AMD EPYC).", "r²SCAN+rVV10 potentials and edges of a bulk crystal in our DFT code (4 atoms): 5 s on 16 vCPUs (AMD EPYC).", "HSE06 band edges of a bulk crystal in our DFT code (4 atoms): 6 s on 16 vCPUs (AMD EPYC).", "r²SCAN+rVV10 relaxation of a slab in our DFT code, 3 runs (16 to 48 atoms): 44 to 425 s each on 16 vCPUs (Intel Xeon).", "r²SCAN+rVV10 single point of a slab in our DFT code, 3 runs (16 to 48 atoms): 17 to 203 s each on 16 vCPUs (Intel Xeon)."]}